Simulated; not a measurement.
{"formula": "Sr2Mg4Sn3Ge", "space_group": "P-4m2", "property": "optical response and colour of a metal", "method": {"name": "r²SCAN", "program": "dft", "known_error": "In our tests on 21 metals, its reflectance near 633 nm missed the measured one by 4 percentage points in the median, but by 19 to 28 in copper, TiN and AuAl₂, and in an earlier test by 38 in VN."}, "notes": ["The spectrum is that of independent particles, without local fields or spin–orbit coupling. The free electrons' damping isn't calculated, but taken as 0.1 eV. The transitions between bands are smeared by 0.1 eV, and their lifetimes, which would smooth peaks and dips, are left out.", "A reflectance is a flat surface's at normal incidence, and the colour is that of its mirror reflection in daylight. They and ε are means over polarisations. The film is free-standing and has that mean ε, and the sunlight is AM1.5G. The sphere is far smaller than the wavelength, and a value for a range is a mean over photon energy.", "The lowest plasmon is taken as the first energy at which ε₁ rises through zero with an ε₂ under 2, or under 5 if that zero is sharp. The strongest peak of energy loss can lie far higher. Over 8 eV ε₁ often grazes zero, so the plasmon can be many eV wide, and another zero could have counted. Its energy hasn't been tested against measurement."], "structure": {"cell": {"a": 4.732, "c": 12.025}, "sites": [["Sr", "2g", 0, 0.5, 0.2598], ["Mg", "1a", 0, 0, 0], ["Mg", "1b", 0.5, 0.5, 0], ["Mg", "2g", 0, 0.5, 0.6283], ["Sn", "1c", 0.5, 0.5, 0.5], ["Sn", "2g", 0, 0.5, 0.8581], ["Ge", "1d", 0, 0, 0.5]], "relaxed_in": "r²SCAN", "starting_structure": "a calculated one from the Alexandria database"}, "values": {"unscreened_plasma_energy_of_free_electrons_eV": 4.32, "least_unscreened_plasma_energy_over_polarisations_eV": 0.76, "polarisation_of_plasmon_and_onset": "across c", "lowest_plasmon_eV": 11.85, "interband_onset_eV": null, "reflectance_percent": {"450 nm": 56, "550 nm": 47, "633 nm": 38, "650 nm": 37}, "permittivity_at_633_nm": {"ε1": 13, "ε2": 12}, "interband_ε2": {"0.5 eV": 19, "0.75 eV": 10, "1 eV": 6.5, "1.25 eV": 4.8, "1.5 eV": 5.2, "2 eV": 12, "3 eV": 22, "5 eV": 5.0}, "colour_CIELAB": {"L*": 73, "a*": -2, "b*": -9, "C*": 10}, "sunlight_absorbed_by_an_opaque_piece_percent": 48, "daylight_through_a_10_nm_film_percent": 24, "width_of_hyperbolic_range_eV": 1.04, "absorption_of_a_small_sphere_in_water_um2_per_um3": {"400 to 700 nm": 9.6, "700 to 1350 nm": 9.7}, "mean_interband_ε2_from_800_to_2500_nm": 8.0}, "ground_state": {"method": "r²SCAN", "program": "dft", "energy_above_hull_meV_per_atom": 53, "magnetic_order": "none"}, "notes_on_the_results": {"notes": ["The free electrons' plasma energy is 4.32 eV (5.3 across c and 0.8 along c). The plasmon is given for light polarised across c, where the crystal conducts best. That polarisation's ε₁ first rises through zero at 1.54 eV, but with an ε₂ of 5.1 that is too damped to count as a plasmon. The lowest zero that is sharp, or has little loss, is the plasmon at 11.85 eV.", "Up to 8 eV, the mean ε₂ of the transitions between bands has a local peak of 25 at 2.8 eV. For light polarised across c, the ε₂ of the transitions between bands is already over 1 at 0.3 eV, the lowest energy that is looked at, so no onset is given. A clear window, in which it stays under 1 just above the plasmon, is looked for only where the plasmon lies under 5 eV.", "At 633 nm, by axis, ε is 7.8 + 7.0i across c and 23 + 22i along c. Depending on the polarisation, it reflects 31% across c and 52% along c, a contrast of 21 points.", "Between 0.5 and 5 eV, a small sphere of it in water absorbs with its most prominent peak at 1.44 eV, where its cross-section for each volume is 21 μm² per μm³ and ε is −3.0 + 4.8i for the polarisation that absorbs most. By 5 eV that cross-section has risen further, to 97. The sphere's plasmon needs ε₁ near −3.5 and a small ε₂.", "From 0.33 eV to 1.37 eV the crystal is hyperbolic: ε₁ is negative for one polarisation and positive for another, and in both larger in size than ε₂. The loss matters least at 0.68 eV, where ε is −55 + 24i across c and 16 + 5.1i along c. Its lower end is set by the positive ε₁, and just beyond it ε is 12 + 13i along c. Its upper end is set by the negative ε₁, and just beyond it ε is −5.0 + 5.0i across c."]}, "run_times": {"this_property": ["r²SCAN single point with independent-particle optics (10 atoms, 256 k-points, 128-point k-mesh for the optics, 144 bands, k·p interpolation between the k-points): 2.3 min on 4 vCPUs (AMD EPYC)."]}}